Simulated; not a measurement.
{"formula": "BiSc4Te3", "space_group": "Cmmm", "property": "relaxed structure and formation energy", "method": {"name": "r²SCAN+rVV10", "program": "our DFT code", "known_error": "On compounds with a large volume per atom in our tests, it missed measured formation enthalpies by 0.06 eV per atom and volumes by 1.7% on average. Its competing phases and elements may have used one too. Put on one zero, their energies agreed within 0.13 meV per atom in nine of ten, but about one magnetic run in fifty ended in another state."}, "notes": ["A learned potential took the relaxation's first steps, and DFT finished it. No distortion of lower symmetry was looked for, except any that an order of spins or orbitals brings, so the crystal may be unstable against one.", "The values with spin–orbit coupling rest on a further run, with no atom moved. All the others leave it out. In our tests on six compounds, our DFT code and VASP differed by 0.01 eV per atom on average in the coupling's effect on the formation energy.", "The hull is built from a list of measured and predicted phases of these elements, in the same method. Most of those were relaxed by a learned potential and then loosely by DFT, which in a few left the potential's cell as it was.", "In our tests the cohesive energies of 22 transition metals missed by 0.4 eV per atom on average, and a compound carries its elements' errors in proportion.", "Without spin–orbit coupling, which lowers free atoms of Tl, Pb, Bi and Po, the cohesive energy is too high.", "The states at the Fermi level are averaged over about 0.1 eV.", "A label such as Sc1 counts that element's sites, in the structure's order.", "Our list of phases has no other structure of this formula, so none was compared.", "This is the lowest state found from eight collinear starts."], "values": {"formation_energy_eV_per_atom": -1.188, "energy_above_hull_meV_per_atom": 57, "cohesive_energy_eV_per_atom": 4.55, "band_gap_eV": 0.0, "states_at_fermi_level_per_eV_per_atom": 0.64, "unenhanced_sommerfeld_coefficient_mJ_per_K2_per_mol_of_atoms": 1.51, "density_g_per_cm3": 6.27, "volume_Å3_per_atom": 25.55, "magnetic_order": "none", "formation_energy_with_spin_orbit_eV_per_atom": -1.175, "band_gap_with_spin_orbit_eV": 0.0, "states_at_fermi_level_with_spin_orbit_per_eV_per_atom": 0.64, "dimensions_of_bonding": 3, "is_polar": false, "nearest_neighbours_Å": {"Sc–Te": 2.94, "Bi–Sc": 2.95}, "neighbours": {"Bi": "6 Sc at 2.95 Å [octahedron]", "Sc1": "4 Te (2 at 2.94 and 2 at 2.95 Å) and 2 Bi at 2.95 Å [ScTe₄, with angles of 90 and 180°]", "Sc2": "5 Te at 2.94 Å and 1 Bi at 2.95 Å", "Te1": "6 Sc at 2.94 Å", "Te2": "6 Sc (4 at 2.94 and 2 at 2.95 Å)"}, "lowest_mixture_of_other_formulas": [{"formula": "ScTe", "space_group": "P6_3/mmc", "share_of_atoms": 0.5, "formation_energy_eV_per_atom": -1.363, "structure_is_from": "the Materials Project"}, {"formula": "Sc2BiTe", "space_group": "Pbcm", "share_of_atoms": 0.5, "formation_energy_eV_per_atom": -1.129, "structure_is_from": "OQMD"}], "energy_above_that_mixture_meV_per_atom": 57}, "structure": {"cell": {"a": 8.338, "b": 11.785, "c": 4.16}, "sites": [["Bi", "2a", 0, 0, 0], ["Sc", "4h", 0.2503, 0, 0.5], ["Sc", "4i", 0, 0.2506, 0], ["Te", "2b", 0.5, 0, 0], ["Te", "4f", 0.25, 0.25, 0.5]], "relaxed_in": "r²SCAN+rVV10", "before_relaxation": {"source": "a calculated one from the Alexandria database", "space_group": "Cmmm", "cell": {"a": 8.399, "b": 11.853, "c": 4.181}, "sites": [["Bi", "2a", 0, 0, 0], ["Sc", "4h", 0.2524, 0, 0.5], ["Sc", "4i", 0, 0.2517, 0], ["Te", "2b", 0.5, 0, 0], ["Te", "4f", 0.25, 0.25, 0.5]]}}, "notes_on_the_results": {"notes": ["Through its 4 Te, Sc1 shares edges with 5 Sc, and corners with 10 Sc (Sc–Te–Sc 90 to 180°). Through its 5 Te, Sc2 shares edges with 8 Sc, and corners with 9 Sc (Sc–Te–Sc 90 to 180°). That count leaves out Bi.", "The formation energy is relative to rhombohedral Bi, hcp Sc (ferromagnetic in r²SCAN+rVV10, unlike the real metal; the moments lower that metal by about 40 meV per Sc atom) and trigonal Te."]}, "run_times": {"relaxation_and_ground_state": ["The learned potential PET-MAD, first guess at the structure, which DFT may not use (8 atoms): 15 s on 4 vCPUs (AMD EPYC).", "Our DFT code, r²SCAN+rVV10 single point, 7 runs (8 atoms): from 10 s (144 k-points, spin-polarised, light settings) to 22 s (432 k-points) on 4 vCPUs (AMD EPYC), summing to 1.7 min.", "Our DFT code, r²SCAN+rVV10 single point, 8 runs (spin-polarised): from 10 s (16 atoms, 72 k-points, light settings) to 19 s (8 atoms, 432 k-points) on 16 vCPUs (AMD EPYC), summing to 1.9 min.", "Our DFT code, r²SCAN+rVV10 relaxation (8 atoms, 225 k-points, 6 steps): 12 s on 16 vCPUs (AMD EPYC).", "Our DFT code, r²SCAN+rVV10 single point with band energies (8 atoms, 240 k-points, bands at 185 k-points): 11 s on 16 vCPUs (AMD EPYC).", "Our DFT code, r²SCAN+rVV10 single point with density of states (8 atoms, 96 k-points, 768-point k-mesh for the density of states): 13 s on 16 vCPUs (AMD EPYC).", "Our DFT code, r²SCAN+rVV10+SOC single point with density of states (8 atoms, 96 k-points, 768-point k-mesh for the density of states): 24 s on 16 vCPUs (AMD EPYC).", "Together these used 55 vCPU-minutes."]}}